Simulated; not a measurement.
{"property": "formation energy and charge levels of a defect in a 2D semiconductor or insulator", "host": "monolayer WS₂ (2H)", "formula": "WS2", "defect": "Pb on a site of S", "symbol": "Pb_S", "series": ["Atoms on a site of S, in monolayer WS₂, with what is put in changing", "Monolayers with Pb on the site of an anion, with the host changing"], "method": "Plane-wave PAW DFT in our DFT code, on a free-standing monolayer that repeats only in its plane, with no symmetry and no vibrations. r²SCAN+rVV10 made 64 rough relaxations in a cell of 48 sites at one k-point, from different sites, remade bonds, random moves and net spins, and from the lowest neutral shapes among 120 relaxations in the learned potential PET-MAD and in another. r²SCAN+rVV10 relaxed the lowest few at each charge in the main cell of 108 sites at Γ, and HSE06, which has no dispersion here, relaxed the lowest few of those, and each charge's shape at the next. r²SCAN+rVV10 also tried HSE06's lowest. rev-vdW-DF2 relaxed only r²SCAN+rVV10's lowest, or failing that HSE06's. Each of these three functionals has its own lattice, which is held. Forces were brought under 0.025 eV/Å. The charges from −2 to +2 were tried. The screened hybrid is a single point on HSE06's structure. It is r²SCAN with a share of exact exchange that follows the sheet's calculated screening, from 7% at short range to 100% at long range. Spin–orbit coupling is only in the values that name it, which are single points with any moment along the normal. Each listed charge's lowest state in the main cell was tested by our DFT code's search for lower electronic states. A charged cell is corrected to a lone defect by our own form of the dielectric-slab correction (after Komsa and others, Phys. Rev. X 4, 031044), with r²SCAN+rVV10's static polarisabilities and the far atoms' potentials.", "lab_check_and_known_error": "This kind missed its lab check for levels, sites and ionisation energies, and passed it for the type of doping. The levels were measured by tunnelling in Mo and W dichalcogenides on substrates, while these sheets are free, and are themselves uncertain by 0.1 to 0.35 eV. With spin–orbit shifts added, HSE06's one-electron levels missed 21 measured depths by 0.30 eV on average (14% of the gap, against a mark of 10%), mostly by being shallower, and ordered 87% of clearly different pairs rightly. Its charge transition levels missed 12 by 0.29 eV (15%), the screened hybrid's by 0.27 (14%), and both ordered only 55% rightly. HSE06 had the measured type of doping in 24 of 26 cases, and the site, shape or spin in 10 of 14, some of them measured on thicker crystals, and two hosts' ionisation energies missed by 3% on average. Before doubtful measurements were set aside those were 25 of 29, 10 of 15 and, for three hosts, 6%. No formation energy was checked against a measurement. In r²SCAN+rVV10, and mostly in Mo and W dichalcogenides, a cell about twice as large moved formation energies and levels by 0.02 eV on average (under 1% of the mean energy or gap), though a shallow carrier's can move by 0.2. In that functional VASP repeated 49 formation energies to 0.02 eV on average (0.7% of their mean size), and 99 levels to under 0.01 eV (0.3% of the gap). In 59 cases from across this kind, a search with three times the starts found an HSE06 state that was over 0.1 eV lower (4% of a typical gap) at 10 of 195 charges, by up to 0.85 eV, though at none in a Mo or W dichalcogenide.", "definitions": "A defect counts as named while its guests stay near their sites and no other atom leaves its own by most of a bond. Other defects of the same atoms, such as swaps, weren't searched in full. Charge transition levels are thermodynamic, between the lowest shapes and spins found at each charge, and include the weakly screened energy of charging a sheet in vacuum. Of the band gaps, only the screened hybrid's and G₀W₀'s have that energy too, so a level just beyond another method's edge (a negative depth) can be inside a free sheet's gap. The screened hybrid's depths can be a few tenths of an eV too large, as its gap is mostly wider than G₀W₀'s and lacks spin–orbit coupling. A substrate or a dielectric would narrow the gap, and make donors and acceptors shallower. A carrier spreads over the cell if its mean weight on the outer half of the atoms is over 60% of that on all. A charge that is only such a carrier isn't counted, and a method that doesn't hold a charge has no value for its levels. A defect that is positive at mid-gap acts as a donor, and one that is negative as an acceptor, while a neutral one may still be a deep trap. There two charges are given where a level lies within 0.1 eV, and a neutral defect's spread carrier counts as given up. The screening length is 2π times the in-plane polarisability. One-electron levels are Kohn–Sham eigenvalues above that method's valence band, aligned by the far atoms with no charge correction. They're among the ten bands on either side of the last filled one, less those that spread over the cell. Without spin or spin–orbit coupling each holds two electrons. HSE06's solid reservoirs have r²SCAN+rVV10's cells, which are scaled to its own minimum unless they hold layers, chains or molecules. In a limit that is rich in one of the host's elements, the monolayer sets the other's, and no further compound is considered. A method in which the monolayer is unstable against its elements has no such limits. Heights count from the bent sheet, and nearest atoms are in Å from the defect's middle, with z along the normal. Moments are Hirshfeld's. A small v is a vacancy.", "notes": [], "host_values": {"lattice_constants_Å": {"HSE06": [3.159], "r²SCAN+rVV10": [3.17], "rev-vdW-DF2": [3.173]}, "bonds_in_HSE06_Å": {"W–S": [2.4]}, "band_gap_eV": {"HSE06": 2.36, "screened hybrid": 2.93, "r²SCAN+rVV10": 1.97, "rev-vdW-DF2": 1.86, "r²SCAN+rVV10 with spin–orbit coupling": 1.71, "G₀W₀ from r²SCAN, on HSE06's structure": 2.7}, "valence_band_from_the_vacuum_eV": {"HSE06": -6.11, "screened hybrid": -6.43, "r²SCAN+rVV10": -5.95, "rev-vdW-DF2": -5.93, "r²SCAN+rVV10 with spin–orbit coupling": -5.72}, "static_screening_length_in_r²SCAN+rVV10_Å": 37.7, "formation_energy_eV_per_formula_unit": {"HSE06": -2.74, "r²SCAN+rVV10": -2.55, "rev-vdW-DF2": -2.49}}, "formation_energy_when_neutral_eV": {"from fcc Pb and α-S": {"HSE06": 3.27, "r²SCAN+rVV10": 3.24, "rev-vdW-DF2": 3.21}, "on the two limits": "They are lower bounds, since a guest's own compounds with the host's elements may form first, which can raise them by several eV.", "W-rich, with Pb from fcc Pb": {"HSE06": 1.9, "r²SCAN+rVV10": 1.97, "rev-vdW-DF2": 1.97}, "S-rich, with Pb from fcc Pb": {"HSE06": 3.27, "r²SCAN+rVV10": 3.24, "rev-vdW-DF2": 3.21}}, "charge_with_the_Fermi_level_at_mid_gap": {"HSE06": "0", "screened hybrid": "0", "r²SCAN+rVV10": "0", "rev-vdW-DF2": "0"}, "charges_stable_within_the_gap": {"HSE06": [1, 0, -1], "screened hybrid": [1, 0, -1]}, "charge_transition_levels": [{"transition": "(+2/+1)", "from_the_vacuum_eV": {"HSE06": -6.62, "screened hybrid": -6.65, "r²SCAN+rVV10": -6.63, "rev-vdW-DF2": -6.64, "r²SCAN+rVV10 with spin–orbit coupling": -6.65}, "above_the_valence_band_eV": {"HSE06": -0.51, "screened hybrid": -0.22, "r²SCAN+rVV10": -0.68, "rev-vdW-DF2": -0.71, "r²SCAN+rVV10 with spin–orbit coupling": -0.93}, "below_the_conduction_band_eV": {"HSE06": 2.87, "screened hybrid": 3.14, "r²SCAN+rVV10": 2.65, "rev-vdW-DF2": 2.57, "r²SCAN+rVV10 with spin–orbit coupling": 2.64}}, {"transition": "(+1/0)", "from_the_vacuum_eV": {"HSE06": -5.63, "screened hybrid": -5.65, "r²SCAN+rVV10": -5.65, "rev-vdW-DF2": -5.64, "r²SCAN+rVV10 with spin–orbit coupling": -5.64}, "above_the_valence_band_eV": {"HSE06": 0.48, "screened hybrid": 0.78, "r²SCAN+rVV10": 0.31, "rev-vdW-DF2": 0.29, "r²SCAN+rVV10 with spin–orbit coupling": 0.08}, "below_the_conduction_band_eV": {"HSE06": 1.88, "screened hybrid": 2.15, "r²SCAN+rVV10": 1.67, "rev-vdW-DF2": 1.58, "r²SCAN+rVV10 with spin–orbit coupling": 1.63}}, {"transition": "(0/-1)", "from_the_vacuum_eV": {"HSE06": -4.38, "screened hybrid": -4.4, "r²SCAN+rVV10": -4.44, "rev-vdW-DF2": -4.54, "r²SCAN+rVV10 with spin–orbit coupling": -4.48}, "above_the_valence_band_eV": {"HSE06": 1.73, "screened hybrid": 2.03, "r²SCAN+rVV10": 1.52, "rev-vdW-DF2": 1.39, "r²SCAN+rVV10 with spin–orbit coupling": 1.24}, "below_the_conduction_band_eV": {"HSE06": 0.63, "screened hybrid": 0.9, "r²SCAN+rVV10": 0.46, "rev-vdW-DF2": 0.48, "r²SCAN+rVV10 with spin–orbit coupling": 0.47}}, {"transition": "(-1/-2)", "from_the_vacuum_eV": {"HSE06": -3.34, "screened hybrid": -3.36, "r²SCAN+rVV10": -3.4, "rev-vdW-DF2": -3.49, "r²SCAN+rVV10 with spin–orbit coupling": -3.4}, "above_the_valence_band_eV": {"HSE06": 2.77, "screened hybrid": 3.07, "r²SCAN+rVV10": 2.55, "rev-vdW-DF2": 2.44, "r²SCAN+rVV10 with spin–orbit coupling": 2.32}, "below_the_conduction_band_eV": {"HSE06": -0.41, "screened hybrid": -0.14, "r²SCAN+rVV10": -0.58, "rev-vdW-DF2": -0.57, "r²SCAN+rVV10 with spin–orbit coupling": -0.61}}], "agreement_of_the_methods": "HSE06, r²SCAN+rVV10 and rev-vdW-DF2 agree on the sign of the formation energy from the elements, and span 0.06 eV, or 2% of the largest. HSE06, screened hybrid, r²SCAN+rVV10 and rev-vdW-DF2 agree on its charge at mid-gap. From the vacuum, the 4 functionals' (+2/+1) levels span 0.03 eV, or 1% of HSE06's gap. From the vacuum, the 4 functionals' (+1/0) levels span 0.02 eV, or 1% of HSE06's gap. From the vacuum, the 4 functionals' (0/-1) levels span 0.16 eV, or 7% of HSE06's gap. From the vacuum, the 4 functionals' (-1/-2) levels span 0.15 eV, or 6% of HSE06's gap.", "states": [{"charge": 2, "method": "HSE06", "net_spin_μB": 0, "structure": "One Pb lies 1.13 Å outwards and 0.06 Å sideways from a site of S, with 3 W at 3.25 (×2) and 3.30 Å.", "Bader_charges_e": ["Pb +0.93"], "one_electron_levels_in_the_gap_eV": {"HSE06": ["0.94 (×2): empty, 52% on W, 30% on S, 18% on Pb", "2.16 (×2): empty, 42% on W, 36% on S, 22% on Pb", "2.35: empty, 46% on W, 42% on S, 13% on Pb"], "r²SCAN+rVV10 with spin–orbit coupling": ["0.25 (×2): empty", "0.44 (×2): empty", "1.43 (×2): empty", "1.70 (×2): empty"]}, "charge_correction_eV": 3.36, "nearest_atoms": ["Pb 0.02 -0.02 2.62", "W -1.55 0.90 -0.14", "W 1.51 0.90 -0.14", "W -0.02 -1.74 -0.14", "S 1.50 2.68 1.49", "S -1.56 -2.63 1.49", "S 1.52 -2.63 1.49", "S 3.05 0.01 1.49", "S -3.09 0.01 1.49", "S -1.55 2.68 1.49", "S -0.02 0.02 -1.73"]}, {"charge": 1, "method": "HSE06", "net_spin_μB": 1, "structure": "One Pb lies 1.00 Å outwards and 0.07 Å sideways from a site of S, with 3 W at 3.16 (×2) and 3.17 Å.", "largest_moments_μB": ["W 0.38", "Pb 0.15", "W 0.14"], "Bader_charges_e": ["Pb +0.76"], "one_electron_levels_in_the_gap_eV": {"HSE06": ["0.37: up, filled, 56% on W, 31% on S, 13% on Pb", "1.16: up, empty, 53% on W, 30% on S, 18% on Pb", "1.25 (×2): down, empty, 52% on W, 29% on S, 18% on Pb"], "r²SCAN+rVV10 with spin–orbit coupling": ["0.17: filled", "0.53: empty", "0.57: empty", "0.71: empty"]}, "charge_correction_eV": 0.87, "nearest_atoms": ["Pb 0.00 0.00 2.51", "W 0.09 -1.80 -0.09", "W 1.61 0.78 -0.10", "W -1.54 0.85 -0.11", "S -1.48 -2.69 1.51", "S 1.58 2.59 1.51", "S 1.63 -2.72 1.51", "S -1.52 2.63 1.51", "S 3.17 -0.08 1.51", "S -3.08 -0.04 1.51", "S 0.04 -0.04 -1.67"]}, {"charge": 0, "method": "HSE06", "net_spin_μB": 2, "structure": "One Pb lies 0.88 Å outwards from a site of S, with 3 W at 3.06 Å.", "largest_moments_μB": ["W 0.38", "W 0.38", "W 0.38", "Pb 0.31"], "Bader_charges_e": ["Pb +0.58"], "one_electron_levels_in_the_gap_eV": {"HSE06": ["0.56 (×2): up, filled, 56% on W, 30% on S, 14% on Pb", "1.58 (×2): down, empty, 53% on W, 29% on S, 19% on Pb"], "r²SCAN+rVV10 with spin–orbit coupling": ["0.32: filled", "0.45: filled", "0.83: empty", "1.02: empty"]}, "nearest_atoms": ["Pb 0.00 0.00 2.41", "W 0.00 -1.81 -0.06", "W 1.57 0.90 -0.06", "W -1.57 0.90 -0.06", "S -1.56 -2.70 1.54", "S 1.57 -2.70 1.53", "S 3.12 0.00 1.54", "S 1.56 2.71 1.54", "S -3.12 0.00 1.54", "S -1.56 2.71 1.54", "S 0.00 0.00 -1.60"], "next_states_found": [{"higher_by_eV": {"HSE06": 0.11}, "net_spin_μB": 0, "structure": "One Pb lies 0.89 Å outwards from a site of S, with 3 W at 3.05 (×2) and 3.09 Å. Its moments are opposed (a broken-symmetry state), so this isn't a true gap between multiplets."}]}, {"charge": -1, "method": "HSE06", "net_spin_μB": 1, "structure": "One Pb lies 0.79 Å outwards and 0.05 Å sideways from a site of S, with 3 W at 2.99 (×2) and 3.00 Å.", "largest_moments_μB": ["W 0.33", "W 0.25", "Pb 0.15"], "Bader_charges_e": ["Pb +0.41"], "one_electron_levels_in_the_gap_eV": {"HSE06": ["0.91: up, filled, 56% on W, 29% on S, 15% on Pb", "0.95: up, filled, 56% on W, 28% on S, 16% on Pb", "1.08: down, filled, 55% on W, 29% on S, 16% on Pb", "1.84: down, empty, 54% on W, 28% on S, 18% on Pb"], "r²SCAN+rVV10 with spin–orbit coupling": ["0.67: filled", "0.78: filled", "0.83: filled", "1.20: empty"]}, "charge_correction_eV": 0.77, "nearest_atoms": ["Pb 0.00 0.00 2.35", "W -0.08 -1.83 -0.02", "W -1.63 0.83 -0.02", "W 1.58 0.89 -0.02", "S -0.03 -0.02 -1.55", "S 1.52 -2.72 1.55", "S -1.60 2.66 1.55", "S -1.63 -2.74 1.55", "S 1.56 2.69 1.55", "S -3.20 -0.06 1.56", "S 3.13 -0.02 1.55"]}, {"charge": -2, "method": "HSE06", "net_spin_μB": 0, "structure": "One Pb lies 0.72 Å outwards from a site of S, with 3 W at 2.93 Å.", "Bader_charges_e": ["Pb +0.25"], "one_electron_levels_in_the_gap_eV": {"HSE06": ["0.10: filled, 57% on W, 38% on S, 5% on Pb", "0.14: filled, 39% on Pb, 38% on W, 23% on S", "1.32 (×2): filled, 56% on W, 28% on S, 16% on Pb"], "r²SCAN+rVV10 with spin–orbit coupling": ["1.00 (×2): filled", "1.13 (×2): filled"]}, "charge_correction_eV": 3.18, "nearest_atoms": ["Pb 0.00 0.00 2.29", "W 0.00 -1.85 0.01", "W -1.60 0.92 0.01", "W 1.60 0.92 0.01", "S 0.00 0.00 -1.49", "S 1.58 -2.74 1.57", "S 1.58 2.74 1.57", "S -3.16 0.00 1.57", "S -1.58 2.74 1.57", "S 3.16 0.00 1.57", "S -1.58 -2.74 1.57"]}], "run_times": ["r²SCAN+rVV10 single point in our DFT code (48 atoms): 13 s on 4 vCPUs (AMD EPYC).", "r²SCAN+rVV10 rough relaxations of the search, up to eight in turn, in our DFT code, 15 runs (48 atoms): 41 to 964 s each on 4 vCPUs (AMD EPYC, Intel Xeon).", "relaxations with a learned potential, and not DFT (48 atoms): 10 s on one shared H100.", "relaxations with the learned potential PET-MAD, and not DFT (48 atoms): 55 s on 16 vCPUs (Intel Xeon).", "r²SCAN+rVV10 single point in our DFT code, 7 runs (108 atoms): 21 to 223 s each on 16 vCPUs (AMD EPYC, Intel Xeon).", "r²SCAN+rVV10 relaxation in our DFT code, 8 runs (108 atoms): 46 to 286 s each on 16 vCPUs (AMD EPYC, AMD EPYC 9755, Intel Xeon, Intel Xeon 6975P-C).", "HSE06 single point in our DFT code (108 atoms): 15 s on one H200.", "HSE06 relaxation in our DFT code, 8 runs (108 atoms): 11 to 29 s each on one H100.", "HSE06 relaxation in our DFT code, 4 runs (108 atoms): 228 to 408 s each on 16 vCPUs (AMD EPYC, AMD EPYC 9755).", "HSE06 search for a lower electronic state in our DFT code, 5 runs (108 atoms): 29 to 37 s each on one H100.", "r²SCAN+rVV10 search for a lower electronic state in our DFT code, 6 runs (108 atoms): 177 to 879 s each on 16 vCPUs (AMD EPYC, Intel Xeon).", "screened hybrid single point in our DFT code (108 atoms): 20 s on one H200.", "screened hybrid single point with a search for a lower electronic state in our DFT code, 5 runs (108 atoms): 35 to 90 s each on one H100.", "rev-vdW-DF2 single point in our DFT code (108 atoms): 19 s on 16 vCPUs (AMD EPYC).", "rev-vdW-DF2 relaxation with a search for a lower electronic state in our DFT code, 5 runs (108 atoms): 78 to 383 s each on 16 vCPUs (AMD EPYC, Intel Xeon).", "r²SCAN+rVV10 spin–orbit single point in our DFT code (108 atoms): 9 s on one H200.", "r²SCAN+rVV10 spin–orbit single point with a search for a lower electronic state in our DFT code, 5 runs (108 atoms): 16 to 37 s each on one H100."]}